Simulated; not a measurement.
{"step": "a step that breaks Ge4–Ge12, Hf123–O178 and O141–H217 and forms Ge4–H217 and Hf199–Cl216, which the search gave in place of Ge• + HCl → Ge–Cl + H", "site": "a dangling bond on Ge, backed by three Ge", "place": "0.7 Å into the Ge from interface 2, the lower (001) face of Ge under HfO₂", "stack": "HfO₂ on Ge(001)", "model": "The clean cell has 215 atoms and is 11.4 × 11.4 Å in the plane. It repeats 15 Å of Ge and 13 Å of amorphous HfO₂, with no vacuum. The cell is a periodic stack of 15 Å of Ge(001), at its own r²SCAN lattice in the plane, and 13 Å of amorphous HfO₂, of about 10.0 g/cm³. The channel's two faces have 24 Ge–O and 4 Ge–H bonds, and 2 Ge–Ge between their own atoms. The film has just enough oxygen to close every shell. The learned potentials NEP89 and PET-MAD melted the film and cooled it over about 160 ps, with restraints that kept the faces' chosen bonds, the layers and a small dipole, and kept it from crystallising. It was chosen from several such quenches for a clean gap and a weak field in the channel, in r²SCAN. r²SCAN made and undid 12 defects in it, to let it settle, and relaxed its atoms and its period. A real interface has many local structures, and this is only one model.", "method": "Plane-wave PAW DFT in our DFT code, with waves that fade out about a cutoff of 510 eV and end at 561, the one k-point (¼, ¼, ¼) and 0.01 eV of Gaussian smearing. A model of springs sketched routes for this step, with its possible partners and the sides from which they meet. PET-MAD and another learned potential followed those, and proposed 5 routes. The meta-GGA r²SCAN took a single point at each one's top, and relaxed the ends of each, with all atoms free in a fixed lattice. It ran a climbing-image nudged elastic band of five inner images on 3 of them, and the one with about the lowest top is given, with a preference for the named bonds and for low ends. The screened hybrid HSE06 then relaxed that route's ends and band again. The values in the double range-separated hybrid HISS and the long-range corrected hybrid LC-ωPBE are single points on HSE06's structures. The values in r²SCAN+rVV10 and the GGA RPBE are single points on r²SCAN's structures. The periodic images of each stage's fitted dipole are removed by this study's own model of layered dielectrics. Every functional's start, top and end were solved with a search for lower electronic states. This is one step at one site of one model, and another mechanism can be lower. The energies have no vibrations, tunnelling or temperature.", "known_errors": "Against 10 measured activation energies of H₂'s reaction with dangling bonds and of the H's loss, with zero-point terms, HSE06 was 0.35 eV off on average (16% of their size). That missed our marks, but beat predicting no change between like cases. The others' mean misses were: HISS 0.36 eV (17%), r²SCAN 0.39 eV (18%). At the Si and Ge of a channel, its barriers counted from H₂ in the gas were on average 0.33 eV too low (21%), and its energies to free an H atom 0.48 eV too high (18%). Some of the measured barriers count from H₂ dissolved in the oxide, which could move that first error by 0.1 eV (6%) either way. Those are all in Si, SiGe, SiC or SiO₂, and no other material's, passivant's or step's energy was checked. In 162 cases drawn at random, a wider search from another seed found a top over 0.1 eV lower in r²SCAN for 11, by up to 1.05 eV (65% of its barrier). In 124 cases, VASP's r²SCAN barrier on the same structures differed by 0.01 eV on average (0.9%). A site alone was relaxed once from the clean stack's structure, with no search for lower forms. ", "notes": ["The path was begun for the named step, so a more direct one between these ends can be much lower.", "In HSE06 the step between the relaxed ends differs from its name, as Cl216–H217 is parted at both ends and Ge5–Cl216 is bonded at both ends.", "In HSE06 and r²SCAN the H that is given off ends bonded to Ge4, and not as a free atom.", "In HSE06 the program warned that an end may lie above its minimum, which would make the barrier from it too low.", "In HSE06 the path passes a well of at least 0.65 eV, so it is more than one step, and only one of its tops was climbed.", "In HSE06 the path dips at least 0.65 eV under its end on that side of the top, so the barrier from that dip is higher.", "In r²SCAN the step between the relaxed ends differs from its name, as Ge6–Cl216 also breaks and Cl216–H217 is parted at both ends.", "In r²SCAN the start reacted as it relaxed, so it was relaxed again with Ge5–Cl216 held apart, at about a learned potential's distance. It is no minimum, and energies that count from it depend on that distance.", "In r²SCAN the end lies under 0.03 eV below the top, and so is hardly a minimum.", "In r²SCAN the path from the end has to climb at least 0.69 eV out of a well past the top, which is more than its barrier. So no rate is given that way.", "In r²SCAN the path passes a well of at least 0.69 eV, so it is more than one step, and only one of its tops was climbed.", "In r²SCAN another route's end, with the products placed otherwise, lies 1.20 eV under this one's, so the barrier from there is that much higher.", "The two paths differ in whether Ge6–Cl216 and Ge5–Cl216 change, so some of the functionals' spread may come from that.", "An H lies between its bonds at only one of HSE06's and r²SCAN's tops. So r²SCAN's zero-point terms may not suit the hybrids' barriers, and neither the hybrids' rates nor an isotope ratio is given.", "In HSE06 and HISS the top has a hole in the stack's own bands, or on atoms further from the site. Its energy then may depend on this thin cell, so no barrier or reaction energy uses it.", "In LC-ωPBE the top has spin or a change of bonds elsewhere in the stack. Its energy then depends on this thin cell, so no barrier or reaction energy uses it."], "conventions": "The reaction energy is the end's less the start's. Each is this route's own local minimum, with the reactants or the products side by side, and their lowest form can lie well under it. Atoms keep their numbers in the clean stack, but for added ones and the site's own H, which follow those, and z runs across the layers. Each near atom is given in one periodic image, so a bond may cross the cell's edge. An IAO charge is an atom's charge in our DFT code's intrinsic atomic orbitals.", "bonds_in_HSE06": {"broken": ["Ge4–Ge12", "Hf123–O178", "O141–H217"], "formed": ["Ge4–H217", "Hf199–Cl216"]}, "barrier_eV": {"r²SCAN": 1.9, "r²SCAN+rVV10": 1.91, "RPBE": 2.0}, "reverse_barrier_eV": {"r²SCAN": 0.0, "r²SCAN+rVV10": 0.0, "RPBE": 0.0}, "reaction_energy_eV": {"HSE06": 2.12, "HISS": 2.09, "LC-ωPBE": 1.82, "r²SCAN": 1.9, "r²SCAN+rVV10": 1.91, "RPBE": 2.0}, "eV over the neutral dangling bond alone and HCl in the gas": {"start": {"HSE06": -1.3, "HISS": -1.37, "LC-ωPBE": -1.2, "r²SCAN": -1.43, "r²SCAN+rVV10": -1.77, "RPBE": -0.56}, "top": {"r²SCAN": 0.47, "r²SCAN+rVV10": 0.14, "RPBE": 1.44}, "end": {"HSE06": 0.82, "HISS": 0.72, "LC-ωPBE": 0.62, "r²SCAN": 0.47, "r²SCAN+rVV10": 0.14, "RPBE": 1.44}}, "eV over the neutral passivated site alone and a free H atom": {"start": {"HSE06": -2.29, "HISS": -2.18, "LC-ωPBE": -1.84, "r²SCAN": -2.27, "r²SCAN+rVV10": -2.34, "RPBE": -2.27}, "top": {"r²SCAN": -0.37, "r²SCAN+rVV10": -0.43, "RPBE": -0.27}, "end": {"HSE06": -0.17, "HISS": -0.09, "LC-ωPBE": -0.02, "r²SCAN": -0.37, "r²SCAN+rVV10": -0.43, "RPBE": -0.27}}, "reaction_energy_between_the_separated_parts_eV": {"HSE06": 0.98, "HISS": 0.8, "LC-ωPBE": 0.64, "r²SCAN": 0.84, "r²SCAN+rVV10": 0.56, "RPBE": 1.71}, "agreement_of_the_functionals": {"all_give_the_reaction_energy_one_sign": true}, "paths": {"HSE06": {"distance_along_it_angstrom": [0.0, 2.05, 4.63, 6.48, 9.48, 12.61, 15.42], "uncorrected_energy_eV": [0.0, 0.46, 0.44, 2.09, 1.39, 1.69, 2.05], "lengths_angstrom": {"Ge4–Ge12": [2.45, 2.45, 2.47, 2.48, 2.45, 2.47, 3.18], "Ge4–H217": [5.98, 5.27, 5.21, 4.12, 3.19, 1.62, 1.56], "Ge5–Cl216": [2.59, 2.84, 2.7, 3.16, 2.97, 2.21, 2.19], "Hf123–O178": [2.54, 2.73, 3.05, 3.13, 3.5, 3.53, 3.06], "O141–H217": [0.97, 2.62, 2.83, 3.52, 4.23, 5.54, 4.99], "Hf199–Cl216": [3.44, 3.71, 3.77, 3.87, 3.5, 2.85, 2.81], "Cl216–H217": [2.34, 2.25, 2.09, 1.56, 2.73, 3.05, 3.16]}}, "r²SCAN": {"distance_along_it_angstrom": [0.0, 2.34, 5.13, 8.23, 11.46, 13.88, 14.07], "uncorrected_energy_eV": [0.0, 0.39, 1.77, 1.08, 1.52, 1.85, 1.85], "lengths_angstrom": {"Ge4–Ge12": [2.44, 2.46, 2.48, 2.46, 2.44, 3.14, 3.13], "Ge4–H217": [6.07, 5.3, 4.91, 3.29, 2.64, 1.56, 1.56], "Ge5–Cl216": [3.16, 2.62, 3.28, 3.22, 2.27, 2.2, 2.2], "Ge6–Cl216": [2.47, 2.97, 3.11, 2.36, 4.26, 4.15, 4.16], "Hf123–O178": [2.45, 2.95, 3.06, 3.45, 3.54, 3.09, 3.06], "O141–H217": [0.97, 2.73, 2.69, 4.14, 4.44, 5.0, 5.02], "Hf199–Cl216": [3.68, 3.82, 3.96, 3.75, 2.81, 2.82, 2.82], "Cl216–H217": [2.28, 2.06, 1.31, 2.8, 2.68, 3.18, 3.18]}}}, "hydrogen's_vibrations_in_r²SCAN": {"moving_atoms_with_all_others_held": ["H217"], "harmonic_modes_per_cm": {"start": [640, 850, 3520], "top": [645, 753, 1936], "end": [648, 754, 1929]}, "note": "The top's unstable mode needs atoms that are held here, so it isn't among these, and the top's zero-point term keeps a mode too many.", "zero_point_energy_to_add_eV": {"barrier": {"H": -0.104, "D": -0.074}, "reverse_barrier": {"H": 0.0, "D": 0.0}, "reaction_energy": {"H": -0.104, "D": -0.074}}}, "electrons_in_HSE06": {"gap of Ge, eV": 0.67, "start": {"iao_charges": {"Cl216": -0.4, "H217": 0.38, "Ge5": 0.04}, "hirshfeld_spins": {"Ge5": 0.36, "Ge4": 0.14, "Cl216": 0.11}, "localised orbitals over the valence edge of Ge": [{"eV": 0.1, "spin": "up", "filling": 1.0, "largest_shares": {"Ge5": 0.28, "Ge4": 0.13, "Cl216": 0.11, "Ge9": 0.04}}, {"eV": 1.09, "spin": "down", "filling": 0.0, "largest_shares": {"Ge5": 0.26, "Ge4": 0.12, "Cl216": 0.08, "Ge12": 0.04}}]}, "top": {"iao_charges": {"Cl216": -0.31, "H217": 0.12, "Ge5": -0.11}, "hirshfeld_spins": {"Ge75": 0.03, "Ge60": 0.02, "Ge62": 0.02, "Ge63": 0.02}}, "end": {"iao_charges": {"Cl216": -0.19, "H217": -0.11, "Ge5": 0.21}, "hirshfeld_spins": {"Ge12": 0.41}, "localised orbitals over the valence edge of Ge": [{"eV": 0.25, "spin": "down", "filling": 0.0, "largest_shares": {"Ge12": 0.31, "Ge20": 0.06, "Ge23": 0.05}}]}}, "ends_in_HSE06": {"start": [{"atom": "Cl216", "bonds_angstrom": {"Ge5": 2.594}}, {"atom": "H217", "bonds_angstrom": {"O141": 0.97}}, {"atom": "Ge5", "bonds_angstrom": {"Ge10": 2.434, "Ge13": 2.466, "Cl216": 2.594, "Ge4": 2.601}, "bond_angles_degrees": [75.2, 101.0, 101.4, 102.0, 102.7, 156.8]}], "end": [{"atom": "Cl216", "bonds_angstrom": {"Ge5": 2.191, "Hf199": 2.815}, "bond_angles_degrees": [127.9]}, {"atom": "H217", "bonds_angstrom": {"Ge4": 1.562}}, {"atom": "Ge5", "bonds_angstrom": {"Cl216": 2.191, "Ge13": 2.41, "Ge10": 2.434, "Ge4": 2.5}, "bond_angles_degrees": [99.6, 99.7, 104.0, 108.7, 113.1, 128.7]}]}, "near_atoms_in_HSE06_angstrom": {"start": {"H217": [-0.44, -1.61, -1.74], "Cl216": [0.53, -0.86, 0.25], "Ge5": [-0.57, 1.34, 1.08], "O121": [1.21, 0.28, -2.59], "Ge10": [-1.5, -0.39, 2.51], "O108": [3.29, -0.75, -0.37], "Hf199": [2.75, 0.97, -1.64], "O141": [-0.47, -2.16, -2.54], "O206": [-2.38, 0.04, -2.4], "Ge13": [1.22, 2.25, 2.52], "Ge2": [-2.98, -1.74, 1.11], "O104": [-2.28, -2.76, -0.11], "Ge6": [3.06, -1.79, 1.09], "Hf123": [1.5, -1.46, -3.68], "Ge4": [-2.37, 3.22, 1.21], "O102": [-4.01, -0.48, 0.29], "Hf129": [-1.65, 1.87, -3.32], "O111": [-0.71, 3.41, -2.48], "Ge15": [1.42, -3.35, 2.2], "O154": [2.49, -2.83, -2.46], "Hf135": [-1.87, -1.44, -4.05], "Hf182": [-2.02, -3.97, -1.68], "O106": [-3.07, 3.62, -0.3], "O178": [3.68, -0.48, -2.81], "O109": [-0.4, -4.93, -0.63], "O133": [-0.06, -1.03, -5.05], "Hf162": [-4.37, 0.36, -2.04], "O155": [-3.65, 2.32, -2.63], "O161": [-3.04, -2.85, -3.03], "Ge9": [-4.21, 2.3, 2.49], "Ge23": [-0.03, 3.78, 3.95], "Ge1": [-5.27, 0.68, 0.97], "Ge12": [-1.46, 5.11, 2.47], "O103": [-5.67, 1.14, -0.67]}, "top, those over 0.1 Å from the start": {"H217": [0.0, 0.0, 0.0], "Cl216": [0.35, -1.52, 0.12], "Ge5": [-0.57, 1.39, 0.94], "O121": [1.36, 0.2, -2.37], "Ge10": [-1.47, -0.37, 2.42], "O108": [3.22, -0.85, -0.25], "Hf199": [2.92, 0.91, -1.46], "O141": [-0.67, -2.25, -2.62], "O206": [-2.62, 0.05, -2.38], "O104": [-2.47, -2.81, -0.08], "Ge6": [3.13, -1.92, 1.18], "Hf123": [1.1, -1.58, -3.35], "Ge4": [-2.39, 3.17, 1.11], "O102": [-4.13, -0.52, 0.34], "Hf129": [-1.79, 1.91, -3.31], "O111": [-0.86, 3.41, -2.39], "O154": [2.45, -2.8, -2.36], "Hf135": [-2.03, -1.46, -3.94], "O106": [-3.15, 3.51, -0.39], "O178": [3.93, -0.43, -2.63], "O133": [-0.22, -1.01, -4.95], "Hf162": [-4.59, 0.41, -2.19], "O155": [-3.8, 2.35, -2.74], "O161": [-3.17, -2.96, -3.06], "O103": [-5.88, 1.03, -0.66]}, "end, those over 0.1 Å from the start": {"H217": [-2.85, 1.41, -0.22], "Cl216": [0.21, 0.72, -0.5], "Ge5": [-0.49, 1.49, 1.43], "O121": [1.39, 0.27, -2.83], "O108": [3.0, -0.82, -0.34], "Hf199": [2.74, 1.07, -1.68], "O141": [-0.53, -2.24, -2.71], "O206": [-2.47, 0.05, -2.45], "Ge13": [1.39, 2.39, 2.63], "O104": [-2.16, -2.76, -0.05], "Hf123": [1.28, -1.58, -3.65], "Ge4": [-2.57, 2.65, 0.68], "O102": [-4.1, -0.62, 0.39], "O111": [-0.65, 3.39, -2.6], "Hf182": [-1.85, -3.79, -1.77], "O106": [-2.81, 4.04, -0.31], "O178": [3.89, -0.34, -2.65], "O133": [-0.1, -1.04, -5.15], "Ge1": [-5.32, 0.59, 1.03], "O103": [-5.71, 1.08, -0.6]}}, "other_routes_in_r²SCAN": ["Its top lies 0.67 eV over the given one's, and in it Ge6–Cl216 also breaks and Cl216–H217 doesn't change as named.", "Its top lies 0.67 eV over the given one's, and in it Ge6–Cl216 also breaks and Cl216–H217 doesn't change as named."], "run_times": ["r²SCAN relaxation in our DFT code (215 atoms): 202 s on 16 vCPUs (AMD EPYC).", "r²SCAN single point with a search for lower states in our DFT code, 2 runs (214 to 215 atoms): 225 to 231 s each on 32 vCPUs (AMD EPYC, Intel Xeon).", "sketches of the reaction's routes from a model of springs: 5 s on 2 vCPUs (AMD EPYC).", "searches for saddles and their ends with a learned potential, and not DFT (216 atoms): 102 s on one shared H100.", "r²SCAN single point in our DFT code, 5 runs (216 atoms): 256 to 475 s each on 16 vCPUs (AMD EPYC 9755, Intel Xeon, Intel Xeon 6975P-C).", "r²SCAN relaxation of a reaction's end in our DFT code, 2 runs (214 to 216 atoms): 289 to 841 s each on 16 vCPUs (AMD EPYC, Intel Xeon).", "r²SCAN relaxation of a reaction's end in our DFT code, 14 runs (215 to 216 atoms): 14 to 40 s each on one H100.", "search of the reaction's routes with the learned potential PET-MAD (216 atoms): 965 s on 16 vCPUs (AMD EPYC).", "r²SCAN elastic band in our DFT code, 3 runs (216 atoms): 340 to 539 s each on one H100.", "r²SCAN single point with a search for lower states in our DFT code, 4 runs (215 to 216 atoms): 18 to 19 s each on one H100.", "HSE06 relaxation in our DFT code (215 atoms): 27 s on one H200.", "HSE06 single point with a search for lower states in our DFT code, 2 runs (214 to 215 atoms): 54 to 64 s each on one H200.", "HSE06 relaxation of a reaction's end in our DFT code, 3 runs (215 to 216 atoms): 25 to 54 s each on one H100.", "HSE06 elastic band in our DFT code (216 atoms): 854 s on one H100.", "HSE06 single point with a search for lower states in our DFT code, 4 runs (215 to 216 atoms): 63 to 82 s each on one H100.", "HSE06 relaxation of a reaction's end in our DFT code (214 atoms): 38 s on one H200.", "HISS single point with a search for lower states in our DFT code, 4 runs (215 to 216 atoms): 77 to 94 s each on one H100.", "HISS single point with a search for lower states in our DFT code, 2 runs (214 to 215 atoms): 95 to 97 s each on one H200.", "RPBE single point with a search for lower states in our DFT code, 4 runs (215 to 216 atoms): 13 to 17 s each on one H100.", "RPBE single point with a search for lower states in our DFT code, 2 runs (214 to 215 atoms): 179 to 189 s each on 32 vCPUs (AMD EPYC, Intel Xeon).", "r²SCAN+rVV10 single point with a search for lower states in our DFT code, 4 runs (215 to 216 atoms): 15 to 19 s each on one H100.", "r²SCAN+rVV10 single point with a search for lower states in our DFT code, 2 runs (214 to 215 atoms): 194 to 372 s each on 32 vCPUs (AMD EPYC, Intel Xeon).", "LC-ωPBE single point with a search for lower states in our DFT code, 4 runs (215 to 216 atoms): 127 to 204 s each on one H100.", "LC-ωPBE single point with a search for lower states in our DFT code, 2 runs (214 to 215 atoms): 115 to 118 s each on one H200.", "r²SCAN displacements of hydrogen in our DFT code, 3 runs (216 atoms): 1,025 to 1,246 s each on 16 vCPUs (AMD EPYC 9755, Intel Xeon 6975P-C)."]}